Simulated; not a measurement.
{"formula": "CsGd(CO3)2", "space_group": "P-1", "property": "electric field gradients and quadrupole couplings", "method": {"name": "r²SCAN", "program": "dft", "known_error": "In our tests on 74 crystals, none a known magnet or with a U, 83 quadrupole couplings lay typically 10% from the measured ones, but small ones can be far off, and in four salts with nearly degenerate d orbitals Fe's Mössbauer splittings were mostly 1.6 to 3 times too large."}, "notes": ["The gradients are for atoms at rest. Vzz is the tensor's principal value of largest size. A coupling is the size of eQVzz/h, for the isotope's tabulated quadrupole moment Q (Stone, IAEA, INDC(NDS)-0833, 2021). A site's number counts its element's sites in the structure's order.", "Spin–orbit coupling is left out, which can move the gradients at and beside Gd. In our tests it moved some heavy elements' by next to nothing, and Bi's in Bi₂Se₃ by over half.", "The gradient at Gd1 and Gd2 is less sure than the known error says: in our tests on three metals, Gd's was 0.4 to 1.6 times the measured one.", "The gradients are those of the magnetic state, whose order, uneven filling of the orbitals or slight distortion can give a site a gradient or an asymmetry that the structure's symmetry forbids. Where it makes a site's atoms differ, the largest is given. An NQR line leaves out the hyperfine field of that order, which would split it.", "The remaining notes are on the crystal's structure and ground state.", "The gap in r²SCAN is typically 20 to 30% too narrow, by our tests.", "r²SCAN can choose the wrong magnetic order, or give one to a crystal that really has none."], "caution": "Some of these results are doubtful; see the notes after them.", "values": {"sites": {"Cs1": {"Vzz_1e21_V_per_m2": -7.13, "asymmetry": 0.04, "isotope": "133Cs", "quadrupole_coupling_size_MHz": 0.592, "highest_NQR_line_MHz": 0.127}, "Cs2": {"Vzz_1e21_V_per_m2": -3.68, "asymmetry": 0.45, "isotope": "133Cs", "quadrupole_coupling_size_MHz": 0.305, "highest_NQR_line_MHz": 0.064}, "Gd1": {"Vzz_1e21_V_per_m2": 7.01, "asymmetry": 0.22, "isotope": "155Gd", "quadrupole_coupling_size_MHz": 215, "highest_NQR_line_MHz": 109}, "Gd2": {"Vzz_1e21_V_per_m2": -12.7, "asymmetry": 0.69, "isotope": "155Gd", "quadrupole_coupling_size_MHz": 389, "highest_NQR_line_MHz": 210}, "C1": {"Vzz_1e21_V_per_m2": 2.9, "asymmetry": 0.18}, "C2": {"Vzz_1e21_V_per_m2": 2.86, "asymmetry": 0.26}, "C3": {"Vzz_1e21_V_per_m2": 2.86, "asymmetry": 0.13}, "C4": {"Vzz_1e21_V_per_m2": 2.86, "asymmetry": 0.15}, "O1": {"Vzz_1e21_V_per_m2": 12.0, "asymmetry": 0.73, "Vzz_axis": "towards a neighbouring C", "isotope": "17O", "quadrupole_coupling_size_MHz": 7.4, "highest_NQR_line_MHz": 2.05}, "O2": {"Vzz_1e21_V_per_m2": 12.0, "asymmetry": 0.72, "Vzz_axis": "towards a neighbouring C", "isotope": "17O", "quadrupole_coupling_size_MHz": 7.41, "highest_NQR_line_MHz": 2.05}, "O3": {"Vzz_1e21_V_per_m2": 12.1, "asymmetry": 1.0, "isotope": "17O", "quadrupole_coupling_size_MHz": 7.51, "highest_NQR_line_MHz": 1.99}, "O4": {"Vzz_1e21_V_per_m2": 11.2, "asymmetry": 1.0, "isotope": "17O", "quadrupole_coupling_size_MHz": 6.96, "highest_NQR_line_MHz": 1.84}, "O5": {"Vzz_1e21_V_per_m2": -11.7, "asymmetry": 0.99, "isotope": "17O", "quadrupole_coupling_size_MHz": 7.27, "highest_NQR_line_MHz": 1.93}, "O6": {"Vzz_1e21_V_per_m2": 11.3, "asymmetry": 0.98, "isotope": "17O", "quadrupole_coupling_size_MHz": 6.98, "highest_NQR_line_MHz": 1.85}, "O7": {"Vzz_1e21_V_per_m2": 10.8, "asymmetry": 0.54, "Vzz_axis": "towards a neighbouring C", "isotope": "17O", "quadrupole_coupling_size_MHz": 6.71, "highest_NQR_line_MHz": 1.92}, "O8": {"Vzz_1e21_V_per_m2": 12.0, "asymmetry": 0.53, "Vzz_axis": "towards a neighbouring C", "isotope": "17O", "quadrupole_coupling_size_MHz": 7.41, "highest_NQR_line_MHz": 2.12}, "O9": {"Vzz_1e21_V_per_m2": 11.0, "asymmetry": 0.96, "Vzz_axis": "towards a neighbouring C", "isotope": "17O", "quadrupole_coupling_size_MHz": 6.84, "highest_NQR_line_MHz": 1.82}, "O10": {"Vzz_1e21_V_per_m2": 10.9, "asymmetry": 0.98, "isotope": "17O", "quadrupole_coupling_size_MHz": 6.72, "highest_NQR_line_MHz": 1.78}, "O11": {"Vzz_1e21_V_per_m2": -12.8, "asymmetry": 0.9, "Vzz_axis": "at 89° to its shortest bond (to C)", "isotope": "17O", "quadrupole_coupling_size_MHz": 7.93, "highest_NQR_line_MHz": 2.13}, "O12": {"Vzz_1e21_V_per_m2": 11.6, "asymmetry": 0.73, "Vzz_axis": "towards a neighbouring C", "isotope": "17O", "quadrupole_coupling_size_MHz": 7.2, "highest_NQR_line_MHz": 1.99}}}, "structure": {"cell": {"a": 8.457, "b": 8.775, "c": 8.808, "alpha": 98.64, "beta": 96.65, "gamma": 115.4}, "sites": [["Cs", "2i", 0.2402, 0.1888, 0.0271], ["Cs", "2i", 0.2433, 0.0301, 0.5408], ["Gd", "2i", 0.2415, 0.714, 0.0425], ["Gd", "2i", 0.2607, 0.5213, 0.5482], ["C", "2i", 0.0038, 0.7231, 0.7129], ["C", "2i", 0.0269, 0.2956, 0.7886], ["C", "2i", 0.4141, 0.5997, 0.2664], ["C", "2i", 0.4554, 0.8578, 0.7596], ["O", "2i", 0.0473, 0.6269, 0.6171], ["O", "2i", 0.065, 0.4279, 0.9009], ["O", "2i", 0.0937, 0.7989, 0.8525], ["O", "2i", 0.1056, 0.8467, 0.2059], ["O", "2i", 0.1177, 0.3056, 0.6823], ["O", "2i", 0.1352, 0.261, 0.3396], ["O", "2i", 0.2746, 0.6181, 0.2934], ["O", "2i", 0.3902, 0.7251, 0.824], ["O", "2i", 0.4448, 0.8239, 0.6109], ["O", "2i", 0.4628, 0.6252, 0.137], ["O", "2i", 0.4737, 0.9878, 0.1599], ["O", "2i", 0.495, 0.5575, 0.3726]], "relaxed_in": "r²SCAN", "starting_structure": "a calculated one from the Materials Project"}, "ground_state": {"method": "r²SCAN", "program": "dft", "energy_above_hull_meV_per_atom": 0, "magnetic_order": "ferrimagnetic", "kind_of_order_is_decided_in_this_method": false}, "notes_on_the_results": {"notes": ["By Löwdin's projections, O11's p orbital along the axis of Vzz holds 1.81 electrons, and the two across it 1.52 each on average; O3's p orbital along the axis of Vzz holds 1.42 electrons, and the two across it 1.71 each on average; O8's p orbital along the axis of Vzz holds 1.42 electrons, and the two across it 1.71 each on average. These counts move charge from anions to cations, so they compare only between sites with like neighbours, and to about 0.03 electron. In our tests such counts followed large changes of a gradient, but not always those of about 10%.", "Where the asymmetry is near 1, Vzz's sign and axis say little.", "The remaining notes are on the crystal's structure and ground state.", "The magnetic order is undecided, since the lowest states are too close to rank with confidence. Its opposed Gd moments are equal, as in an antiferromagnet, and it counts as ferrimagnetic only because no symmetry relates their sites."]}, "run_times": {"this_property": ["r²SCAN single point with electric field gradients (40 atoms, 96 k-points, spin-polarised): 2.1 min on 16 vCPUs (AMD EPYC).", "r²SCAN single point (40 atoms, 96 k-points, spin-polarised): 4.3 min on 16 vCPUs (AMD EPYC).", "Together these used 1.7 vCPU-hours."]}}